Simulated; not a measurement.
{"material": "amorphous W₇₀C₃₀", "nominal_atomic_percent": {"C": 30, "W": 70}, "how_its_cells_were_made": "The learned potential PET-MAD-S 1.6 cooled 6 melts of about 100 atoms (starting temperature 4500 K) at 120 K/ps, with its pressure corrected to DFT's, to 45% of their starting temperature, and then to 300 K in a few ps. VASP, in r²SCAN at one k-point, without spin, then relaxed each glass's atoms and volume at 0 K. So fast a quench leaves more disorder than a real glass has, and the composition may really crystallise or unmix.", "cells": 6, "density": {"method": "The volume that VASP's r²SCAN gave after the learned potential's quench.", "known_error": "Against 31 measured amorphous metals it was 3% high on average, and its root-mean-square error in a change was 9%.", "g_per_cm3": 16.6}, "resistivity": {"method": "Calculated by the Kubo–Greenwood formula, in r²SCAN without spin, by our plane-wave PAW DFT code, at 500 eV on a shifted 3×3×3 mesh. The formula's delta function is broadened to a half-width of 0.1 eV at 1/e of its height. The cells' conductivities are averaged over the axes and then over the cells. The structure is VASP's relaxed one, with no thermal motion, so the temperature enters only by the Fermi function. Spin–orbit coupling, localisation beyond the cell, and a real sample's impurities, voids and surfaces are left out.", "known_error": "It narrowly missed our bar on 93 measured amorphous metals with under 40% of Mn, Fe and Co. It was about 10% low on average, and the root-mean-square error of the logarithm was 26% (32% among films), against 53% for one constant. By a split made afterwards, the 71 that are based on transition metals give 21% against 28%, with 83% of clearly different pairs in the right order, where our bar is 85%. All ten that measure over 300 µΩ cm came out at 0.4 to 0.7 of that. Only one of the 93 held nitrogen, and none was a boride or phosphide of an early transition metal.", "numerical_tests": "In tests on other cells, a 4×4×4 mesh moved seven resistivities by −2 to +7%. In PBEsol, 200 atoms moved three glasses' by about 1%, and raised a better conductor's by 19%. Our own sum on VASP's matrix elements agreed within 3% in three cells, in r²SCAN and PBEsol.", "cautions": ["Some of these results are doubtful; see the notes after them."], "at_300_k_microohm_cm": 158.0, "its_standard_error_over_the_cells": 6.0, "by_cell_microohm_cm": {"1": 167.0, "2": 149.0, "3": 138.0, "4": 150.0, "5": 172.0, "6": 178.0}, "at_other_broadenings_microohm_cm": {"0.05 eV": 172.0, "0.2 eV": 156.0, "0.4 eV": 151.0}, "notes_on_the_results": {"cautions": ["In cells 1, 5 and 6, the program found no broadening at which the conductivity is level at 300 K.", "Among the checked alloys that were calculated at 100 to 200 µΩ cm, one constant did as well as this method (22%), so a small difference from another such alloy may not be real."]}}, "thermal_conductivity": {"method": "The electrons' part is from the same Kubo–Greenwood sums, in r²SCAN without spin, by our plane-wave PAW DFT code. The vibrations' part is by the harmonic theory of Allen and Feldman, in r²SCAN without spin, by our plane-wave PAW DFT code. That relaxed the atoms of cells 1 and 2 again, and found the force constants by perturbation theory, at 500 eV and Γ with the levels smeared by 0.2 eV. They were interpolated to 4×4×4 wavevectors, and the theory's delta function was given a standard deviation of 0.56 meV. The structure is frozen at every temperature. Anharmonicity and the long free paths of sound waves are left out.", "known_error": "It failed our check on 17 totals from laboratories, with a root-mean-square error of the logarithm of 44%, against 42% for a guess from one resistivity for all. Without one paper's three Fe–Sn films, whose values are indirect, those are 27 and 39%. By a split made afterwards, the seven non-magnetic ones, all bulk glasses of Zr or Pd, give 9 and 15%, but are too few to judge by. The electrons' part has the resistivity's error. In five non-magnetic glasses the vibrations' part was 0.4 to 0.8 of what the measured total leaves after the Wiedemann–Franz law. Only room temperature was compared.", "total_at_300_k_w_per_m_k": 5.16, "electrons_part_at_300_k_w_per_m_k": 4.62, "their_lorenz_number_v2_per_k2": 2.43e-08, "vibrations_part_at_300_k_w_per_m_k": 0.54, "total_by_temperature_w_per_m_k": {"100 K": 1.99, "150 K": 2.82, "200 K": 3.61, "250 K": 4.39, "300 K": 5.16, "400 K": 6.7, "500 K": 8.25, "600 K": 9.8}}, "thermopower": {"method": "The same Kubo–Greenwood sums, in r²SCAN without spin, by our plane-wave PAW DFT code.", "known_error": "It isn't converged in the mesh or the broadening, and halving or doubling that flipped its sign in about a third of 270 alloys. In three papers' nine glasses, eight of them based on Ca or Ga, its sign was right, and its root-mean-square error was 4 µV/K, against 6 for guessing zero. It didn't follow their changes with composition.", "at_300_k_microvolt_per_k": 0.2, "its_standard_error_over_the_cells": 2.0, "at_other_broadenings_microvolt_per_k": {"0.05 eV": 2.1, "0.2 eV": -1.3}}, "density_of_states": {"method": "Our sums over the same levels, in r²SCAN without spin, by our plane-wave PAW DFT code, each broadened by exp(−x²/s²) with s = 0.15 eV, and counting both spins.", "known_error": "It wasn't checked against measurements. A measured Sommerfeld coefficient is larger than the bare one, by the electrons' coupling to vibrations and spins.", "at_the_fermi_level_per_ev_and_atom": 0.46, "bare_sommerfeld_coefficient_mj_per_k2_and_mole_of_atoms": 1.1, "by_depth_below_the_fermi_level_per_ev_and_atom": {"0.5 eV": 0.49, "1 eV": 0.55, "1.5 eV": 0.61, "2 eV": 0.68, "2.5 eV": 0.73, "3 eV": 0.77, "3.5 eV": 0.77, "4 eV": 0.7, "4.5 eV": 0.57, "5 eV": 0.61, "5.5 eV": 0.63, "6 eV": 0.56, "6.5 eV": 0.48, "7 eV": 0.44, "7.5 eV": 0.42, "8 eV": 0.33}}, "thermodynamics": {"method": "Our harmonic sums over the modes of cells 1 and 2, in r²SCAN without spin, by our plane-wave PAW DFT code, at constant volume and with no part for electrons or spins.", "known_error": "They weren't checked against measurements. They leave out anharmonicity, expansion, the glass transition and the configurational entropy.", "heat_capacity_j_per_g_k": {"100 K": 0.0963, "150 K": 0.121, "200 K": 0.137, "250 K": 0.149, "300 K": 0.157, "400 K": 0.168, "500 K": 0.175, "600 K": 0.179}, "vibrational_entropy_at_300_k_j_per_k_and_mole_of_atoms": 28.2, "zero_point_energy_mev_per_atom": 50.8}, "run_times": ["r²SCAN ground state and Kubo–Greenwood sums in our DFT code, 6 runs (100 atoms): 139 to 186 s each on 16 vCPUs (AMD EPYC).", "r²SCAN relaxation, perturbation theory and Allen–Feldman sums in our DFT code, 2 runs (100 atoms): 548 to 551 s each on 16 vCPUs (AMD EPYC)."]}